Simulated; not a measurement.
{"formula": "Cu2Au4AlSb", "space_group": "R-3m", "property": "electric field gradients and quadrupole couplings", "method": {"name": "r²SCAN", "program": "dft", "known_error": "These runs use's own PAW data, which differ from the ground state's."}, "notes": ["The gradients are for atoms at rest. Vzz is the tensor's principal value of largest size. A coupling is the size of eQVzz/h, for the isotope's tabulated quadrupole moment Q (Stone, IAEA, INDC(NDS)-0833, 2021). A site's number counts its element's sites in the structure's order.", "Spin–orbit coupling is left out, which can move the gradients at and beside Au and Sb. In our tests it moved some heavy elements' by next to nothing, and Bi's in Bi₂Se₃ by over half."], "caution": "Some of these results are doubtful; see the notes after them.", "values": {"sites": {"Cu": {"Vzz_1e21_V_per_m2": 1.58, "asymmetry": 0.0, "isotope": "63Cu", "quadrupole_coupling_size_MHz": 8.42, "highest_NQR_line_MHz": 4.21}, "Au1": {"Vzz_1e21_V_per_m2": 7.88, "asymmetry": 0.0, "Vzz_axis": "along c (towards a neighbouring Al)", "isotope": "197Au", "quadrupole_coupling_size_MHz": 104, "highest_NQR_line_MHz": 52.1}, "Au2": {"Vzz_1e21_V_per_m2": 6.33, "asymmetry": 0.0, "Vzz_axis": "along c (towards a neighbouring Cu)", "isotope": "197Au", "quadrupole_coupling_size_MHz": 83.7, "highest_NQR_line_MHz": 41.9}, "Al": {"Vzz_1e21_V_per_m2": 0.29, "asymmetry": 0.0, "isotope": "27Al", "quadrupole_coupling_size_MHz": 1.01, "highest_NQR_line_MHz": 0.304}, "Sb": {"Vzz_1e21_V_per_m2": 17.9, "asymmetry": 0.0, "isotope": "121Sb", "quadrupole_coupling_size_MHz": 235, "highest_NQR_line_MHz": 70.5}}}, "structure": {"cell": {"a": 4.37, "c": 24.896}, "sites": [["Cu", "6c", 0, 0, 0.2615], ["Au", "6c", 0, 0, 0.1071], ["Au", "6c", 0, 0, 0.3701], ["Al", "3a", 0, 0, 0], ["Sb", "3b", 0, 0, 0.5]], "relaxed_in": "r²SCAN", "starting_structure": "a calculated one from the Alexandria database"}, "ground_state": {"method": "r²SCAN", "program": "dft", "energy_above_hull_meV_per_atom": 102, "magnetic_order": "none"}, "notes_on_the_results": {"notes": ["By Löwdin's projections in the DFT code, Au1's d orbitals hold 9.69 electrons, and dxy + dx²−y² − (dxz + dyz)/2 − dz² is +0.02, with z along the axis of Vzz; Au2's d orbitals hold 9.69 electrons, and dxy + dx²−y² − (dxz + dyz)/2 − dz² is −0.03, with z along the axis of Vzz. These counts move charge from anions to cations, so they compare only between sites with like neighbours, and to about 0.03 electron. A positive imbalance makes Vzz more positive, but uneven p orbitals, which aren't counted, often outweigh it.", "The gradient at Au1 and Au2 is less sure than the known error says. Those of linear gold(I) were 11 to 38% too small, and those of square-planar gold(III) up to 1.9 mm/s off, most of all where the measured one is near zero.", "At Cu, Al and Sb, a coarser mesh of k-points may change the gradient by up to a quarter, or by 0.04 × 10²¹ V/m² where it is small."]}, "run_times": {"this_property": ["r²SCAN single point with electric field gradients (8 atoms, 3,200 k-points): 3.6 min on 4 vCPUs (Intel Xeon).", "r²SCAN single point with electric field gradients on a coarser k-mesh as a check (8 atoms, 1,350 k-points): 72 s on 4 vCPUs (Intel Xeon).", "r²SCAN single point (8 atoms, 722 k-points): 29 s on 4 vCPUs (Intel Xeon).", "Together these used 21 vCPU-minutes."]}}